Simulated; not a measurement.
{"formula": "Cs2Cu2F7", "space_group": "C2/m", "property": "magnetic ground state among collinear orders", "method": {"name": "r²SCAN", "program": "dft", "known_error": "On insulators without a U in our tests, it told rightly whether a magnet has a net moment or is an antiferromagnet in 124 of 135, missed measured ordered moments by 0.4 μB on average, and gave an order to 9 of 22 that really have none. Its competing phases and elements may have used any of our builds. Put on one zero, their energies agreed within 0.13 meV per atom in nine of ten, but about one magnetic run in fifty ended in another state."}, "notes": ["The moments are spins alone, and a site's is that within a sphere whose radius is about 0.4 of its atom's shortest bond.", "A label such as F1 counts that element's sites, in the structure's order."], "caution": "Some of these results are doubtful; see the notes after them.", "structure": {"cell": {"a": 6.357, "b": 13.409, "c": 4.837, "beta": 114.06}, "sites": [["Cs", "4g", 0, 0.1706, 0], ["Cu", "4i", 0.3252, 0, 0.6646], ["F", "2c", 0, 0, 0.5], ["F", "4i", 0.3547, 0, 0.177], ["F", "8j", 0.184, 0.3662, 0.3376]], "relaxed_in": "r²SCAN", "starting_structure": "a calculated one from the Alexandria database"}, "values": {"magnetic_order": "antiferromagnetic", "kind_of_order_is_decided_in_this_method": false, "net_moment_μB_per_formula_unit": 0.0, "site_moments_μB": {"Cu": [0.37, -0.37], "F1": [0.04, -0.04], "F3": [0.04, -0.04]}, "list_of_orders": [{"order": "the ground state's order (spins opposed in none of the Cu–Cu pairs at 3.10 Å, all at 3.22 Å, none at 3.78 Å and half at 6.87 Å)", "energy_meV_per_magnetic_atom": -0.6}, {"order": "spins opposed in all of the Cu–Cu pairs at 3.10 Å, all at 3.22 Å, none at 3.78 Å and half at 6.87 Å", "energy_meV_per_magnetic_atom": -0.4}, {"order": "spins opposed in all of the Cu–Cu pairs at 3.10 Å, none at 3.22 Å, none at 3.78 Å and none at 6.87 Å", "energy_meV_per_magnetic_atom": -0.3}, {"order": "spins opposed in all of the Cu–Cu pairs at 3.10 Å, none at 3.22 Å, none at 3.78 Å and all at 6.87 Å", "energy_meV_per_magnetic_atom": -0.2}, {"order": "parallel spins", "energy_meV_per_magnetic_atom": 0}, {"order": "spins opposed in all of the Cu–Cu pairs at 3.10 Å, all at 3.22 Å, all at 3.78 Å and none at 6.87 Å (0.5 μB on Cu)", "energy_meV_per_magnetic_atom": 102}]}, "ground_state": {"method": "r²SCAN", "program": "dft", "energy_above_hull_meV_per_atom": 70}, "notes_on_the_results": {"notes": ["By their coarse meshes of k-points, the list's energies can be several meV off.", "The magnetic order is undecided, since the lowest states are too close to rank with confidence. One of them has a net moment of 1.0 μB per formula unit, and the values are for another. Spins are parallel out to 3.10 Å, and opposed in all of the Cu–Cu pairs at 3.22 Å and in none at 3.78 Å. The spins form (1 1 −1) layers 1.4 to 2.9 Å apart, two up and two down. The pairs that F bridges at over 140° are Cu–F–Cu at 3.78 Å (180°), all parallel.", "This is the lowest state found from 14 collinear starts. The list's distances and energies, per Cu, are from rougher runs with fewer k-points, on the structure relaxed from parallel spins. With the full k-points, and relaxed only where that promised a gain, this state lies 0.6 meV per Cu below parallel spins. Relaxing this order promised next to no gain, so its structure is the one to which the parallel start relaxed. The gap depends on the order: in r²SCAN and on the same k-points, another state, with a net moment of 1.0 μB per formula unit, has a gap that is 0.18 eV narrower. The list leaves out further states, from +0.1 up. In the list, the state at +102 is a metal.", "Without a U, the gap in r²SCAN of a compound with moments on an open d shell can be several times too narrow."]}}